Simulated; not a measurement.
{"material": "amorphous Si₅₈Sr₂₈Al₈Ti₆ oxide", "family": "silicate, aluminate and oxynitride glasses", "design": {"Al": 8, "Mg": 0, "Sr": 28, "La": 0, "Y": 0, "Sc": 0, "Ta": 0, "Ti": 6, "nitrogen": 0}, "nominal_atomic_percent": {"Si": 21.64, "Sr": 10.45, "Al": 2.98, "Ti": 2.24, "O": 62.69}, "method": "A learned potential (a NEP fitted to r²SCAN) cooled 16 melts of about 402 atoms from 3756 K at 7 K/ps in LAMMPS. Anions were kept from pairing in the melts, and any percentage of N in the name is of the anions. The densities and neighbours are the potential's, at 300 K, over the 16 that stayed amorphous. The mean coordination counts the anions around a cation, which lie within 2.4 Å of Al, 2.1 Å of Si, 3.3 Å of Sr and 2.55 Å of Ti. The neighbours are counted in the same way. The rest are means over small cells, which the potential quenched faster. r²SCAN in the DFT code relaxed the atoms without spin, in a cell whose volume the potential had set, and HSE06 was run on the result. A gap lies between a cell's highest filled and lowest empty levels at Γ, so tail and defect states count. The formation energy is from the elements' crystals and O₂ and N₂ molecules, with no correction. The quench is many orders of magnitude faster than any real melt's, and the glass has no hydrogen or pores, so a deposited film may be denser or lighter. This composition may crystallise or unmix when it is really melted.", "check_against_measurements": {"summary": "This method's density was compared with 56 measurements on bulk silicate, aluminate and oxynitride glasses, of which 23 were new after the potential's last refit. It was 4% low on average and 11% low at worst, in the only glass with Ta, and a change between two glasses was off by 3.7% (root mean square). Only one glass had Ti, and every one with nitrogen also had Mg, Sr, Sc, Y or La. The number density is the same quantity over the known mean mass, so it has the same errors. No deposited film was compared, and nor was any gap, formation energy or coordination number.", "properties": {"density": {"bar": "met", "least_change_taken_as_resolved": "8%"}, "number density": {"bar": "met", "least_change_taken_as_resolved": "8%"}}}, "density_g_per_cm3": {"mean": 3.032, "standard_error": 0.008}, "atoms_per_nm3": {"mean": 67.288, "standard_error": 0.167}, "mean_coordination": {"mean": 4.872, "standard_error": 0.013}, "formation_energy_ev_per_atom": {"mean": -3.081, "standard_error": 0.006}, "r2scan_gap_ev": {"mean": 3.488, "standard_error": 0.235}, "hse06_gap_ev": {"mean": 4.853, "standard_error": 0.249}, "each_glass_density_g_per_cm3": [3.01, 2.995, 3.042, 3.028, 3.048, 3.091, 3.079, 2.995, 3.036, 3.023, 3.05, 3.047, 3.062, 3.02, 2.998, 2.993], "neighbours": {"Al": {"O": {"number": 4.115, "distance_angstrom": 1.774}}, "Si": {"O": {"number": 4.003, "distance_angstrom": 1.633}}, "Sr": {"O": {"number": 6.882, "distance_angstrom": 2.684}}, "Ti": {"O": {"number": 4.896, "distance_angstrom": 1.927}}}, "small_cells": {"asked": 6, "relaxed": 6, "with_hse06": 6, "whose_relaxation_ended_early": 0, "with_crystalline_order": 0}, "run_times": ["a learned potential's quench at 7 K/ps in LAMMPS, 4 melts to a run, 4 runs (402 atoms): 3,498 to 4,213 s each on 4 vCPUs (AMD EPYC).", "a learned potential's quench of 6 small cells in LAMMPS (78 atoms): 209 s on 4 vCPUs (AMD EPYC).", "r²SCAN relaxation, 6 runs (78 to 80 atoms): 22 to 138 s each on 16 vCPUs (AMD EPYC, Intel Xeon).", "r²SCAN single point, 6 runs (78 to 80 atoms): 6 to 13 s each on 16 vCPUs (AMD EPYC, Intel Xeon).", "HSE06 single point, 6 runs (78 to 80 atoms): 14 to 44 s each on 16 vCPUs (AMD EPYC, Intel Xeon)."]}